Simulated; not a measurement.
{"formula": "Ca3Ni2O7", "space_group": "Cmc2_1", "property": "surface energy and band edges", "of": {"face": "(1 1 0)", "termination": "O (out of CaO), with Ca (out of CaO) at 0.69 Å and O at 0.83 Å beneath it as cut"}, "method": {"name": "r²SCAN on a slab, with HSE06 for the band edges that are marked so", "program": "dft", "known_error": "In our tests on ten faces, ionisation energies were on average 0.4 eV off in HSE06 and 0.8 in r²SCAN, and up to 1.1 and 1.7 too low (MgO), and seven faces' affinities 0.3 and 0.4 eV off on average, and up to 0.9 and 1.2; the surface energy is untested."}, "notes": ["The slab has no spin, so any moment that Ni would take up at the face is left out.", "The band edges are the crystal's own, and leave out the face's states in the gap.", "The cut isn't flat, but goes round some atoms.", "The cut breaks 23.1 Ca–O (2.28 to 2.83 Å) and 7.7 Ni–O (1.89 Å) bonds per nm², for the two new faces together.", "The slab's atoms weren't shaken in DFT, so any distortion that orders the orbitals at the face may have been missed. In our tests with a U on six faces whose ions have a choice of orbitals, shaking lowered two surface energies, by 12 and 23%.", "The slab is bare and stoichiometric. A learned potential (PET-OMat) chose its cut and starting positions, from which r²SCAN relaxed it, with its middle held. A reconstruction may have been missed."], "caution": "Some of these results are doubtful; see the notes after them.", "structure": {"cell": {"a": 19.236, "b": 5.181, "c": 5.205}, "sites": [["Ca", "4a", 0, 0.2427, 0], ["Ca", "8b", 0.1862, 0.2468, 0.0824], ["Ni", "8b", 0.0972, 0.2489, 0.5451], ["O", "4a", 0, 0.3209, 0.5523], ["O", "8b", 0.0836, 0.0437, 0.251], ["O", "8b", 0.1107, 0.4594, 0.8339], ["O", "8b", 0.1946, 0.2091, 0.5451]], "relaxed_in": "r²SCAN", "starting_structure": "a calculated one from the Materials Project", "slab": {"atoms": 96, "thickness_A": 20.0, "surface_cell": {"a": 5.2, "b": 9.96, "gamma": 90.0}}}, "values": {"surface_energy_J_per_m2": 1.29, "ionisation_energy_eV": 5.8, "electron_affinity_eV": 5.7, "ionisation_energy_hse06_eV": 6.75, "electron_affinity_hse06_eV": 5.95, "filled_surface_states_above_valence_top_eV": 0.11, "tensile_surface_stress_averaged_over_directions_N_per_m": 0.8, "outer_atoms_move_out_from_slab_middle_A": {"O": -0.12}}, "ground_state": {"method": "r²SCAN", "program": "dft", "energy_above_hull_meV_per_atom": 61, "magnetic_order": "none"}, "notes_on_the_results": {"notes": ["The band edges in HSE06 rest on its gap for the crystal, of 0.80 eV. If this gap lies between the filled and the empty d levels of Ni, HSE06 may overstate it, since in pyrite it sets such levels over 1 eV farther apart than GW does (Zhang and Jiang, 2021, Front. Chem. 9, 747972).", "In r²SCAN+U (U = 2.4 eV on Ni) the crystal is a metal. Here it's relaxed and cut without the U, which our slabs keep only for closed shells, or for magnets with a clear gap. The slab's d or f electrons may still have settled in other orbitals than the crystal's, which isn't checked directly.", "The remaining notes are on the crystal's structure and ground state.", "In r²SCAN, a gap as narrow as this crystal's is often half the real one, or less."]}, "run_times": {"this_property": ["The learned potential PET-OMat, first guess at the structure, which DFT may not use (24 atoms): 13 s on 4 vCPUs (AMD EPYC).", "The learned potential PET-OMat, screening and relaxations of candidate slabs, 4 runs: from 77 s (at most 128 atoms, 1 face) to 10 min (at most 128 atoms, 12 faces) on 16 vCPUs (AMD EPYC), summing to 21 min.", "r²SCAN relaxation in a fixed cell, 8 runs (cell with vacuum): from 21 s (48 atoms, 25 k-points, 5 steps) to 2.4 min (96 atoms, 28 k-points, 6 steps) on 16 vCPUs (AMD EPYC), summing to 8.6 min.", "r²SCAN single point, 13 runs: from 16 s (48 atoms, 8 k-points, cell with vacuum) to 3.9 min (96 atoms, 66 k-points, cell with vacuum) on 16 vCPUs (AMD EPYC), summing to 17 min.", "r²SCAN single point, 3 runs: from 38 s (24 atoms, 126 k-points) to 41 s (48 atoms, 16 k-points, cell with vacuum) on 4 vCPUs (AMD EPYC), summing to 2.0 min.", "r²SCAN single point with band energies, 3 runs (cell with vacuum): from 1.8 min (72 atoms, 18 k-points, bands at 18 k-points) to 5.5 min (96 atoms, 66 k-points, bands at 18 k-points) on 16 vCPUs (AMD EPYC), summing to 9.8 min.", "r²SCAN single point with band energies (24 atoms, 72 k-points, bands at 1 k-point): 22 s on 4 vCPUs (AMD EPYC).", "HSE06 single point with band energies (24 atoms, 72 k-points, bands at 3 k-points): 70 s on 16 vCPUs (AMD EPYC).", "HSE06 single point (24 atoms, 72 k-points): 2.0 min on 16 vCPUs (AMD EPYC).", "HSE06 single point with band energies (24 atoms, 72 k-points, bands at 4 k-points): 72 s on 16 vCPUs (AMD EPYC).", "HSE06 single point, 3 runs (cell with vacuum): from 2.2 min (48 atoms, 8 k-points) to 4.9 min (72 atoms, 12 k-points) on 16 vCPUs (AMD EPYC), summing to 9.7 min.", "Together these used 19 vCPU-hours.", "These runs were for 3 cuts of its faces together."]}}